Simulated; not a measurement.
{"material": "AlN with Sc on 33.3% of the cation sites, as a (0001) film at -1% biaxial strain", "wanted": "its permittivity, stiffness and piezoelectric constants", "series": ["AlN with n Sc on cation sites, in a cell of 48 formula units, as a film at -1% strain: the number n changes", "AlN with 16 Sc on cation sites, in a cell of 48 formula units, as a film: the strain changes", "AlN with 16 X on cation sites, in a cell of 48 formula units, as a film at -1% strain: the element X changes"], "method": "Plane-wave PAW DFT in our DFT code, at 0 K, in a neutral periodic cell of 48 formula units, Al32Sc16N48, with a smooth cutoff centred at 570 eV (510 in HSE06). Structures were searched with the learned potential PET-MAD, and relaxed on the forces of r²SCAN+rVV10. The cations are in one fixed quasi-random arrangement. The film is a bulk cell with no surfaces, whose plane is held at this strain from the same composition's stress-free wurtzite phase (positive is tensile). Its height is free. Values in r²SCAN, PBEsol and LDA are each relaxed again in that functional, on its own lattice. Gaps are between the last filled and the first empty level on four k-points that include Γ, after a search for lower electronic states, and HSE06's are on the r²SCAN+rVV10 structures. Optical permittivities and Born charges are by perturbation theory, on k-points that our DFT code refines. The ions' harmonic response, the stiffness and the Berry phases are by finite differences on the k-point (¼, ¼, ¼).", "definitions": "Permittivities are relative and at fixed strain, stiffnesses are at fixed field, and piezoelectric constants are the proper ones. All are those of one domain, with no part from moving walls, hopping defects or a change of phase. Axis 3 is c, from a cation to the anion that it bonds along c, and the tensors are averaged about it. d33f = e33/C33 and e31f = e31 − e33·C13/C33 are a clamped film's, kt² = e33²/(e33² + ε₀·ε33·C33), and the sound speed is the longitudinal one at open circuit. Stiffnesses are the slopes of the stress in the strained state, and C13 is that of σ3. The effective polar frequency is that at which one vibration with all the Born charges' strength would give the ions' part of the permittivity. The shifts are means along axis 3, for a field or a strain along it, and linearity is tested only there. Coordinations are Hoppe's effective ones.", "known_errors": ["Mean errors of r²SCAN+rVV10 against measurements at room temperature, with marks that were set beforehand: undoped wurtzites' stiffness, 5% on 15 values (mark 10%); undoped wurtzites' piezoelectric constants, 17% on 6 values (mark 20%); undoped wurtzites' static permittivity, 8% on 5 values (mark 15%); AlScN's stiffness, 5% on 14 values (mark 10%) and 8% on 6 changes with doping (mark 50%); AlScN's piezoelectric constants e, 10% on 11 values (mark 20%) and 22% on 2 changes with doping (mark 50%); AlScN's piezoelectric constants d, 13% on 7 values (mark 30%); d33 in wurtzite alloys other than AlScN, 57% on 4 values (mark 30%), which misses; their gain in d33, 37% on 6 changes with doping (mark 50%); AlN alloys' coupling, 36% on 7 values (mark 30%) and 65% on 2 changes with doping (mark 50%), which misses; AlN alloys' sound speed, 6% on 5 values (mark 7%) and 20% on 3 changes with doping (mark 50%); AlN alloys' static permittivity, 19% on 8 values (mark 20%); wurtzites' optical permittivity, 12% on 11 values (mark 10%) and 37% on 5 changes with doping (mark 50%), which misses.", "For AlN and its alloys alone, the sizes were off by these amounts: static permittivity −35 to +15% (9 values); constants e −13 to +24% (14 values); constants d −22 to +28% (9 values); coupling −4 to +94% (7 values); stiffness −16 to +14% (19 values); optical permittivity −6 to −3% (3 values).", "Most alloys' measured values are films' or resonators', and laboratories differ by up to about half, so that error may not all be the method's. Strained films, GaN's piezoelectric constants and hosts other than AlN, GaN and ZnO weren't checked against measurements.", "Against denser k-meshes, in three alloys, the semilocal permittivities, stiffnesses and e33 moved by 0.2% at most, and the shears' e by under 2%.", "In 8 polar cells VASP, along our DFT code's patterns of shifts, differed on average by 12.6% in the ions' part of ε33, 1.2% in e33 and 0.3% in C33.", "In 12 nitride alloys, the standard deviation between two or three quasi-random arrangements was 0 to 8% in e33, 1 to 12% in d33f and 0 to 5% in ε33."], "phases": {"wurtzite": {"static_permittivity_33": {"r²SCAN+rVV10": 12.2, "r²SCAN": 12.2, "PBEsol": 13.06, "LDA": 12.89}, "static_permittivity_11": {"r²SCAN+rVV10": 9.31, "r²SCAN": 9.34, "PBEsol": 9.87, "LDA": 9.69}, "optical_permittivity_33": {"r²SCAN+rVV10": 5.18, "r²SCAN": 5.16, "PBEsol": 5.67, "LDA": 5.62}, "optical_permittivity_11": {"r²SCAN+rVV10": 4.95, "r²SCAN": 4.93, "PBEsol": 5.38, "LDA": 5.34}, "e33_C_per_m2": {"r²SCAN+rVV10": 2.16, "r²SCAN": 2.06, "PBEsol": 2.28, "LDA": 2.43}, "e31_C_per_m2": {"r²SCAN+rVV10": -0.77, "r²SCAN": -0.74, "PBEsol": -0.78, "LDA": -0.82}, "e15_C_per_m2": {"r²SCAN+rVV10": -0.31, "r²SCAN": -0.3, "PBEsol": -0.32, "LDA": -0.33}, "d33f_pm_per_V": {"r²SCAN+rVV10": 9.13, "r²SCAN": 8.6, "PBEsol": 10.71, "LDA": 11.32}, "e31f_C_per_m2": {"r²SCAN+rVV10": -2.01, "r²SCAN": -1.88, "PBEsol": -2.22, "LDA": -2.45}, "thickness_coupling_kt2_percent": {"r²SCAN+rVV10": 15.4, "r²SCAN": 14.1, "PBEsol": 17.4, "LDA": 19.5}, "C33_GPa": {"r²SCAN+rVV10": 236, "r²SCAN": 240, "PBEsol": 213, "LDA": 215}, "C11_GPa": {"r²SCAN+rVV10": 322, "r²SCAN": 322, "PBEsol": 304, "LDA": 318}, "C12_GPa": {"r²SCAN+rVV10": 158, "r²SCAN": 154, "PBEsol": 154, "LDA": 164}, "C13_GPa": {"r²SCAN+rVV10": 137, "r²SCAN": 134, "PBEsol": 134, "LDA": 143}, "C44_GPa": {"r²SCAN+rVV10": 96, "r²SCAN": 95, "PBEsol": 90, "LDA": 94}, "sound_speed_along_c_km_per_s": {"r²SCAN+rVV10": 9.04, "r²SCAN": 9.05, "PBEsol": 8.69, "LDA": 8.74}, "gap_eV": {"r²SCAN+rVV10": 3.87, "r²SCAN": 3.89, "PBEsol": 3.41, "LDA": 3.37, "HSE06": 4.79}, "lattice_constants_A": {"r²SCAN+rVV10": [3.229, 5.058], "r²SCAN": [3.231, 5.073], "PBEsol": [3.236, 5.044], "LDA": [3.213, 4.99]}, "what_explains_them_in_r²SCAN+rVV10": {"c_over_a": 1.566, "mean_u": 0.3894, "least_and_most_buckling_of_a_column_A": [0.38, 0.66], "volume_per_cation_site_A3": 22.83, "density_g_per_cm3": 3.416, "by_element": {"Al": {"coordination": 4.0, "bond_A": 1.9, "bader_charge_e": 2.49, "born_charge_11_33_e": [2.63, 2.75], "shift_against_N_pm_per_MV_per_cm": 0.25, "shift_against_N_pm_per_percent_of_strain": 0.89}, "Sc": {"coordination": 4.0, "bond_A": 2.065, "bader_charge_e": 1.88, "born_charge_11_33_e": [3.01, 3.2], "shift_against_N_pm_per_MV_per_cm": 0.4, "shift_against_N_pm_per_percent_of_strain": 2.19}, "N": {"coordination": 3.8, "bond_A": 1.938, "bader_charge_e": -2.29, "born_charge_11_33_e": [-2.76, -2.9]}}, "mean_stress_in_the_plane_GPa": -3.1, "effective_polar_frequency_11_33_per_cm": [623, 516], "ions'_part_of_the_permittivity_33": {"linear": 7.02, "between fields of ±1 MV/cm": 7.01}, "with_the_ions_clamped": {"e33_C_per_m2": -0.58, "C33_GPa": 377}, "ions'_part_of_e33_C_per_m2": {"linear": 2.74, "between strains of ±0.5%": 2.74}}}}, "changes": {"from": "AlN with Sc on 33.3% of the cation sites, as a (0001) film at 0% biaxial strain", "the wurtzite phase's static permittivity along c": {"r²SCAN+rVV10": -0.73, "r²SCAN": -0.69, "PBEsol": -0.85, "LDA": -0.88, "methods_agree_on_the_sign": "yes"}, "the wurtzite phase's e33, in C/m²": {"r²SCAN+rVV10": -0.36, "r²SCAN": -0.36, "PBEsol": -0.41, "LDA": -0.43, "methods_agree_on_the_sign": "yes"}, "the wurtzite phase's d33 with its plane clamped, in pm/V": {"r²SCAN+rVV10": -2.93, "r²SCAN": -2.75, "PBEsol": -3.84, "LDA": -4.03, "methods_agree_on_the_sign": "yes"}, "the wurtzite phase's thickness coupling kt², in %": {"r²SCAN+rVV10": -5.6, "r²SCAN": -5.3, "PBEsol": -6.7, "LDA": -7.0, "methods_agree_on_the_sign": "yes"}, "the wurtzite phase's C33, in GPa": {"r²SCAN+rVV10": 27, "r²SCAN": 27, "PBEsol": 28, "LDA": 28, "methods_agree_on_the_sign": "yes"}}, "r²SCAN+rVV10_structure_of_the_wurtzite_phase": {"cell_A": [[9.687, 0.0, 0.0], [0.0, 11.185, 0.0], [0.0, 0.0, 10.116]], "fractional_positions": {"Al": "0.9988 0.0099 0.0003; 0.1657 0.2445 0.0004; 0.9976 0.1607 0.2508; 0.9936 0.0070 0.5036; 0.1540 0.2531 0.5020; 0.9948 0.1693 0.7518; 0.1622 0.4132 0.7530; 0.9934 0.6715 0.2591; 0.1577 0.9245 0.2565; 0.9912 0.4963 0.5098; 0.9945 0.6684 0.7451; 0.1595 0.9207 0.7500; 0.3324 0.1684 0.2608; 0.5066 0.4084 0.2577; 0.5100 0.2485 0.4981; 0.3379 0.4952 0.0067; 0.5027 0.7469 0.9978; 0.5096 0.9197 0.2584; 0.5128 0.7505 0.5056; 0.5056 0.9126 0.7454; 0.8327 0.2467 0.9982; 0.6706 0.1613 0.2581; 0.6742 0.9983 0.5036; 0.8328 0.2486 0.5046; 0.6740 0.1638 0.7463; 0.8313 0.4132 0.7500; 0.6608 0.4981 0.9977; 0.8372 0.9208 0.2579; 0.6758 0.5012 0.5058; 0.8303 0.7513 0.5059; 0.6728 0.6681 0.7502; 0.8387 0.9210 0.7462", "Sc": "0.1601 0.4110 0.2416; 0.9962 0.4968 0.9847; 0.1588 0.7553 0.0021; 0.1592 0.7538 0.4931; 0.3340 0.9977 0.0053; 0.5023 0.2527 0.0032; 0.3368 0.9992 0.4857; 0.3297 0.1642 0.7368; 0.5052 0.4167 0.7418; 0.3383 0.6715 0.2407; 0.3324 0.4950 0.4894; 0.3332 0.6691 0.7507; 0.6699 0.9996 0.9960; 0.8309 0.4123 0.2489; 0.8317 0.7554 0.9937; 0.6690 0.6680 0.2487", "N": "0.9973 0.0017 0.1906; 0.1650 0.2311 0.1893; 0.9941 0.1678 0.4405; 0.1453 0.4130 0.4452; 0.9993 0.0071 0.6907; 0.1478 0.2555 0.6890; 0.9991 0.1723 0.9410; 0.1804 0.4074 0.9471; 0.9948 0.5163 0.1879; 0.1532 0.7602 0.2133; 0.9820 0.6570 0.4478; 0.1483 0.9296 0.4401; 0.9975 0.4992 0.7039; 0.1526 0.7576 0.7010; 0.9970 0.6674 0.9282; 0.1544 0.9291 0.9378; 0.3363 0.0003 0.2225; 0.5029 0.2430 0.2118; 0.3303 0.1857 0.4517; 0.5206 0.4114 0.4476; 0.3336 0.9828 0.6939; 0.5153 0.2406 0.6851; 0.3265 0.1691 0.9417; 0.4980 0.4258 0.9442; 0.3462 0.4879 0.2003; 0.5064 0.7681 0.1824; 0.3484 0.6759 0.4490; 0.5216 0.9096 0.4441; 0.3189 0.4938 0.6923; 0.5162 0.7516 0.6912; 0.3384 0.6601 0.9644; 0.5009 0.9029 0.9312; 0.6710 0.0006 0.2043; 0.8334 0.2349 0.1873; 0.6723 0.1623 0.4463; 0.8324 0.4124 0.4558; 0.6708 0.9991 0.6939; 0.8336 0.2493 0.6923; 0.6758 0.1709 0.9321; 0.8156 0.4074 0.9400; 0.6550 0.4923 0.1850; 0.8435 0.7618 0.1994; 0.6712 0.6646 0.4535; 0.8368 0.9168 0.4483; 0.6831 0.5084 0.6914; 0.8336 0.7550 0.6965; 0.6576 0.6590 0.9402; 0.8481 0.9280 0.9313"}}, "run_times": ["one phase's search with PET-MAD, and its r²SCAN+rVV10 relaxations in our DFT code (96 atoms): 167 s on 4 vCPUs (AMD EPYC).", "one phase's search with PET-MAD, and its r²SCAN+rVV10 relaxations in our DFT code (96 atoms): 138 s on 8 vCPUs (AMD EPYC).", "one phase's r²SCAN+rVV10 relaxations in our DFT code as a clamped film, with starts and steps from PET-MAD (96 atoms): 161 s on 4 vCPUs (AMD EPYC).", "r²SCAN+rVV10 relaxations and responses to fields and strains, for 1 phase, in our DFT code (96 atoms): 883 s on 8 vCPUs (AMD EPYC).", "the phases relaxed again in r²SCAN, in our DFT code, with steps from PET-MAD (96 atoms): 118 s on 4 vCPUs (Intel Xeon).", "r²SCAN relaxations and responses to fields and strains, for 1 phase, in our DFT code (96 atoms): 519 s on 8 vCPUs (AMD EPYC).", "the phases relaxed again in PBEsol, in our DFT code, with steps from PET-MAD (96 atoms): 98 s on 4 vCPUs (Intel Xeon).", "PBEsol relaxations and responses to fields and strains, for 1 phase, in our DFT code (96 atoms): 374 s on 8 vCPUs (AMD EPYC).", "the phases relaxed again in LDA, in our DFT code, with steps from PET-MAD (96 atoms): 78 s on 4 vCPUs (AMD EPYC).", "LDA relaxations and responses to fields and strains, for 1 phase, in our DFT code (96 atoms): 294 s on 8 vCPUs (AMD EPYC).", "HSE06 single points in our DFT code, with a search for lower electronic states (96 atoms): 11 s on one H200."]}